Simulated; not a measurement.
{"formula": "Sc2Mg3Ag2Au", "space_group": "P-4m2", "property": "Mössbauer parameters", "of": {"nucleus": "197Au"}, "method": {"name": "r²SCAN", "program": "dft", "known_error": "Those of linear gold(I) were 11 to 38% too small, and those of square-planar gold(III) up to 1.9 mm/s off, most of all where the measured one is near zero."}, "notes": ["Spin–orbit coupling is left out, which can move the gradients at and beside Au. In our tests it moved some heavy elements' by next to nothing, and Bi's in Bi₂Se₃ by over half.", "The line was fitted to shifts from −1.47 to +2.45 mm/s, so one outside that range may be further off."], "structure": {"cell": {"a": 4.759, "c": 6.845}, "sites": [["Sc", "2g", 0, 0.5, 0.2691], ["Mg", "1a", 0, 0, 0], ["Mg", "2g", 0, 0.5, 0.7434], ["Ag", "1b", 0.5, 0.5, 0], ["Ag", "1d", 0, 0, 0.5], ["Au", "1c", 0.5, 0.5, 0.5]], "relaxed_in": "r²SCAN", "starting_structure": "a calculated one from the Open Quantum Materials Database"}, "values": {"sites": {"Au": {"isomer_shift_mm_per_s": null, "quadrupole_splitting_mm_per_s": 0.32, "Vzz_1e21_V_per_m2": 3.06, "asymmetry": 0, "Vzz_axis": "along c"}}}, "ground_state": {"method": "r²SCAN", "program": "dft", "energy_above_hull_meV_per_atom": 42, "magnetic_order": "none"}, "notes_on_the_results": {"notes": ["The parameters are for atoms at rest. Velocities are for the γ ray of 77.3 keV. The splitting has the sign of eQVzz, for the ground level's tabulated quadrupole moment Q of +547 mb (Stone, IAEA, INDC(NDS)-0833, 2021).", "At Au the isomer shift comes out as +5.60 mm/s.", "By Löwdin's projections in the DFT code, Au's d orbitals hold 9.68 electrons, and dxy + dx²−y² − (dxz + dyz)/2 − dz² is 0.00, with z along the axis of Vzz. These counts move charge from anions to cations, so they compare only between sites with like neighbours, and to about 0.03 electron. A positive imbalance makes Vzz more positive, but uneven p orbitals, which aren't counted, often outweigh it.", "The isomer shift is against a source in Pt, from the density at the nucleus by a straight line that is fitted to the measured shifts of 12 sites. It misses those by nearly a fifth of their range, so the shift isn't given as a value."]}, "run_times": {"this_property": ["r²SCAN single point with electric field gradients (8 atoms, 2,592 k-points): 1.9 min on 4 vCPUs (Intel Xeon).", "r²SCAN single point with electric field gradients on a coarser k-mesh as a check (8 atoms, 1,210 k-points): 74 s on 4 vCPUs (Intel Xeon).", "r²SCAN single point (8 atoms, 576 k-points): 44 s on 4 vCPUs (AMD EPYC).", "Together these used 16 vCPU-minutes."]}}